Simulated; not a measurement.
{"formula": "LaYAg2", "space_group": "P4/mmm", "property": "relaxed structure and formation energy", "method": {"name": "r²SCAN", "program": "dft", "known_error": "On alloys and other crystals with few anions or none in our tests, it missed measured formation enthalpies by 0.05 eV per atom and volumes by 1.5% on average. Its competing phases and elements may have used any of our builds. Put on one zero, their energies agreed within 0.13 meV per atom in nine of ten, but about one magnetic run in fifty ended in another state."}, "notes": ["A learned potential took the relaxation's first steps, and DFT finished it. No distortion of lower symmetry was looked for, except any that an order of spins or orbitals brings, so the crystal may be unstable against one.", "The hull is built from a list of measured and predicted phases of these elements, in the same method. Most of those were relaxed by a learned potential and then loosely by DFT, which in a few left the potential's cell as it was.", "In our tests the cohesive energies of 22 transition metals missed by 0.4 eV per atom on average, and a compound carries its elements' errors in proportion.", "The states at the Fermi level are averaged over about 0.1 eV.", "The formation energy is relative to double hcp La, hcp Y (ferromagnetic in r²SCAN, unlike the real metal; the moments lower that metal by about 40 meV per Y atom) and fcc Ag."], "caution": "Some of these results are doubtful; see the notes after them.", "structure": {"cell": {"a": 3.678, "c": 7.585}, "sites": [["La", "1a", 0, 0, 0], ["Y", "1b", 0, 0, 0.5], ["Ag", "2h", 0.5, 0.5, 0.2777]], "relaxed_in": "r²SCAN", "before_relaxation": {"source": "a calculated one from the Alexandria database", "space_group": "P4/mmm", "cell": {"a": 3.684, "c": 7.65}, "sites": [["La", "1a", 0, 0, 0], ["Y", "1b", 0, 0, 0.5], ["Ag", "2h", 0.5, 0.5, 0.2746]]}}, "values": {"formation_energy_eV_per_atom": -0.29, "energy_above_hull_meV_per_atom": 6, "cohesive_energy_eV_per_atom": 3.74, "band_gap_eV": 0.0, "states_at_fermi_level_per_eV_per_atom": 0.69, "unenhanced_sommerfeld_coefficient_mJ_per_K2_per_mol_of_atoms": 1.63, "density_g_per_cm3": 7.18, "volume_Å3_per_atom": 25.65, "magnetic_order": "ferromagnetic", "kind_of_order_is_decided_in_this_method": false, "net_moment_μB_per_formula_unit": 0.11, "dimensions_of_bonding": 3, "is_polar": false, "nearest_neighbours_Å": {"Y–Ag": 3.1, "La–Ag": 3.35}, "neighbours": {"La": "8 Ag at 3.35 Å, 4 La at 3.68 Å and 2 Y at 3.79 Å", "Y": "8 Ag at 3.10 Å, 4 Y at 3.68 Å and 2 La at 3.79 Å", "Ag": "4 Y at 3.10 Å, 4 La at 3.35 Å and 5 Ag (1 at 3.37 and 4 at 3.68 Å)"}, "lowest_mixture_of_other_formulas": [{"formula": "YAg", "space_group": "Pm-3m", "share_of_atoms": 0.5, "formation_energy_eV_per_atom": -0.323, "structure_is_from": "the Materials Project"}, {"formula": "LaAg", "space_group": "Pnma", "share_of_atoms": 0.5, "formation_energy_eV_per_atom": -0.268, "structure_is_by_analogy": true}], "energy_above_that_mixture_meV_per_atom": 6}, "notes_on_the_results": {"notes": ["Learned potentials relaxed some other structures of this formula and put them higher, and DFT didn't calculate them, so one may still be lower. The nearest is in space group Fm-3m, and is estimated to lie about 15 meV per atom higher.", "The relaxed crystal is itself among the listed phases, one from Alexandria.", "The magnetic order is undecided, since the lowest states are too close to rank with confidence. DFT often gives a metal weak moments that the real one lacks, so this one's may not be real."]}, "run_times": {"relaxation_and_ground_state": ["The learned potential PET-MAD, first guess at the structure, which DFT may not use (4 atoms): 12 s on 4 vCPUs (AMD EPYC).", "r²SCAN single point, 11 runs: from 5 s (4 atoms, 294 k-points, light settings) to 35 s (8 atoms, 192 k-points, spin-polarised, light settings) on 4 vCPUs (AMD EPYC), summing to 2.8 min.", "r²SCAN relaxation, 2 runs (4 atoms, 384 k-points, spin-polarised, 6 steps): 23 to 28 s each on 4 vCPUs (AMD EPYC).", "r²SCAN relaxation, 2 runs (4 atoms, 1,944 k-points, 5 steps): 12 s and 17 s (spin-polarised) on 16 vCPUs (AMD EPYC).", "r²SCAN single point with band energies (4 atoms, 1,944 k-points, bands at 205 k-points, spin-polarised): 18 s on 16 vCPUs (AMD EPYC).", "Together these used 28 vCPU-minutes."]}}